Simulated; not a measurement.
{"formula": "Ba3CaSn2O6", "space_group": "P-3m1", "property": "Seebeck coefficient against doping and temperature", "of": {"carriers": "electrons"}, "method": {"name": "Boltzmann equation at a constant relaxation time, on HSE06's bands with spin–orbit coupling, as our own script fitted them to its levels and r²SCAN's", "program": "The DFT code and BoltzTraP2 26.3.1", "known_error": "In our only tests with gaps over 1 eV in r²SCAN, on three oxides and TiCoSb, whose gaps reach 2.2 eV, it fell short of all 14 measured coefficients, typically by a third."}, "notes": ["BoltzTraP2 interpolated the bands from 97 k-points that symmetry leaves distinct, and misses further points near the edges by about 1 meV.", "Each mass is that of one parabolic band with as many electrons and the same conductivity or Seebeck coefficient.", "The values without an axis are for grains of all orientations side by side.", "While one sign of carrier conducts, the coefficient depends on how the relaxation time changes with energy, and not on its length. The second set of values has scattering in proportion to the density of states, which in doped crystals missed measurements by more, nearly always falling short, and sometimes had the wrong sign.", "Doping only moves the Fermi level in the static crystal's bands, which is crude at 10²¹ per cm³. Phonon drag and polarons are left out, and whether the crystal can be so doped or so heated isn't calculated.", "The remaining notes are on the crystal's structure and ground state.", "The gap in r²SCAN is typically 20 to 30% too narrow, by our tests."], "structure": {"cell": {"a": 6.116, "c": 7.067}, "sites": [["Ba", "1a", 0, 0, 0], ["Ba", "2d", "1/3", "2/3", 0.3766], ["Ca", "1b", 0, 0, 0.5], ["Sn", "2d", "1/3", "2/3", 0.8531], ["O", "6i", 0.1731, 0.8269, 0.6963]], "relaxed_in": "r²SCAN", "starting_structure": "a calculated one from the Alexandria database"}, "values": {"net_doping_per_cm3": [1e+18, 1e+19, 1e+20, 1e+21], "seebeck_coefficient_microvolt_per_K": {"300 K": [-497, -302, -135, -64], "600 K": [-624, -427, -244, -117], "900 K": [-705, -507, -315, -153]}, "seebeck_coefficient_with_scattering_by_density_of_states_microvolt_per_K": {"300 K": [-433, -239, -71, -7], "600 K": [-528, -330, -144, -31], "900 K": [-598, -400, -209, -73]}, "seebeck_coefficient_by_axis_microvolt_per_K": {"a": {"300 K": [-498, -304, -137, -68], "600 K": [-628, -431, -248, -123], "900 K": [-711, -513, -321, -159]}, "c": {"300 K": [-490, -295, -127, -36], "600 K": [-597, -400, -213, -65], "900 K": [-657, -459, -265, -92]}}, "conductivity_over_relaxation_time_1e18_per_ohm_m_s": {"300 K": [0.047, 0.47, 4.4, 31], "600 K": [0.04, 0.4, 3.8, 29], "900 K": [0.033, 0.33, 3.2, 27]}, "conductivity_over_relaxation_time_by_axis_1e18_per_ohm_m_s": {"a": {"300 K": [0.06, 0.6, 5.7, 42], "600 K": [0.052, 0.51, 4.9, 40], "900 K": [0.044, 0.44, 4.3, 37]}, "c": {"300 K": [0.022, 0.21, 1.9, 10], "600 K": [0.016, 0.16, 1.5, 8.4], "900 K": [0.011, 0.11, 1.1, 6.7]}}, "fermi_level_above_the_conduction_band_bottom_eV": {"300 K": [-0.08, -0.02, 0.07, 0.23], "600 K": [-0.23, -0.11, 0.02, 0.2], "900 K": [-0.42, -0.24, -0.06, 0.17]}, "conductivity_mass_in_electron_masses": {"300 K": [0.6, 0.6, 0.64, 0.9], "600 K": [0.71, 0.71, 0.75, 0.96], "900 K": [0.85, 0.86, 0.88, 1.0]}, "seebeck_mass_in_electron_masses": {"300 K": [1.0, 1.0, 1.1, 2.2], "600 K": [1.4, 1.4, 1.5, 2.2], "900 K": [1.7, 1.7, 1.8, 2.1]}, "highest_power_factor_over_relaxation_time_1e10_W_per_m_K2_s": {"300 K": 13, "600 K": 40, "900 K": 63}, "doping_at_that_power_factor_per_cm3": {"300 K": 1e+21, "600 K": 1e+21, "900 K": 1e+21}, "seebeck_coefficient_at_that_power_factor_microvolt_per_K": {"300 K": -64, "600 K": -117, "900 K": -153}, "with_a_coefficient_of_at_least_100_microvolt_per_K": {"highest_power_factor_over_relaxation_time_1e10_W_per_m_K2_s": {"300 K": 9.1}, "doping_at_that_power_factor_per_cm3": {"300 K": 2e+20}, "seebeck_coefficient_at_that_power_factor_microvolt_per_K": {"300 K": -101}}, "gap_of_these_bands_eV": 2.57}, "ground_state": {"method": "r²SCAN", "program": "dft", "energy_above_hull_meV_per_atom": 0, "magnetic_order": "none"}, "notes_on_the_results": {"notes": ["The bands are r²SCAN's, corrected by a fit to HSE06's own levels at 38 k-points. Near the edges the fit misses a point that is left out of it by about 1 meV, on average.", "The bands have a gap of 2.57 eV, against a gap of 2.16 eV in r²SCAN with spin–orbit coupling.", "Within 0.3 eV of their bottom, the conduction bands have minima at K (2 valleys), at A (one valley, 0.11 eV higher) and at A (one valley, 0.16 eV higher). Valleys with a barrier of under 15 meV between them count as one.", "The highest power factor is sought among the dopings of 10¹⁷ to 10²¹ per cm³ that give the coefficient the carriers' own sign, and leave the Fermi level within 0.5 eV of the gap. At 300, 600 and 900 K it is still rising at one of those limits. At 300 K its coefficient is under 100 μV/K in size, so the carriers' own conduction of heat would leave a poor thermoelectric."]}, "run_times": {"this_property": ["r²SCAN+SOC single point with band energies, 5 runs (12 atoms, 4×4×4 k-mesh): from 6 s (bands at 6 k-points) to 43 s (bands at 82 k-points) on 16 vCPUs, summing to 88 s.", "Gaussian-process model of a hybrid's correction to the bands, 3 runs: 1 s each on 4 vCPUs (AMD EPYC), summing to 3 s.", "HSE06+SOC single point with band energies, 2 runs (12 atoms, 18 k-points, light settings): 1.8 min (bands at 18 k-points) and 1.8 min (bands at 14 k-points) on 16 vCPUs (AMD EPYC).", "BoltzTraP2, band interpolation and Boltzmann transport (12 atoms, 4 bands, 97 irreducible k-points): 4 s on 4 vCPUs (AMD EPYC).", "BoltzTraP2, band interpolation and search for valleys (12 atoms, 4 bands, 97 irreducible k-points): 3 s on 4 vCPUs (AMD EPYC).", "Together these used 82 vCPU-minutes."]}}